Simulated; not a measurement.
{"formula": "S4I2O15", "space_group": "P1", "property": "orbital make-up of the electronic states", "method": {"name": "r²SCAN+rVV10, with Löwdin's projections of the states", "program": "our DFT code", "known_error": "In our tests on 61 crystals, our DFT code and VASP agreed within 0.05 eV on a centre and 1 point on a share nine times in ten, but another choice of orbitals often changes a share by 10 to 60% of itself, and typically moves a centre by 0.1 eV, or by 0.3 for an early metal's d and 0.7 for a metal's p."}, "notes": ["Our DFT code projects the states on free atoms' orbitals, made orthogonal by Löwdin's method, and our own script averages over energy, so counts and shares are approximate.", "A shell's centre is the mean energy of the middle 80% of its filled states, over all its element's atoms, and its marks are the means around their 10% and 90% points. Its count includes its share of the bonds, so a formally empty shell has one too.", "What a shell has below the lowest energy that is counted, as in the 2s bands of N, O and F, is left out, so its count can be short.", "Energies are from the valence-band top, and states are counted down to −12 eV. A shell may have gaps between its marks, so its centre is a mean and needn't be a level. Weight in a distant band can pull a mark far out, and the centre too.", "The shares of the highest filled and the lowest empty state are means over any states that are degenerate with them. Those within 0.3 eV can differ, since a flatter band nearby can outweigh that state.", "The rest of the states lies in shells that aren't named, such as most elements' outer s, or in no orbital, as between the atoms.", "These states are calculated without spin–orbit coupling, which would split I 5p.", "The remaining notes are on the crystal's structure and ground state.", "The gap in r²SCAN+rVV10 is typically 20 to 30% too narrow, by our tests."], "values": {"filled_shells": {"S 3p": {"electrons_per_atom": 1.3, "centre_eV": -6.38, "lower_mark_eV": -9.9, "upper_mark_eV": -3.1}, "I 5p": {"electrons_per_atom": 3.3, "centre_eV": -3.09, "lower_mark_eV": -8.7, "upper_mark_eV": -0.1}, "O 2p": {"electrons_per_atom": 4.7, "centre_eV": -3.26, "lower_mark_eV": -7.3, "upper_mark_eV": -0.9}}, "shares_within_0.3_eV_of_the_valence_band_top_percent": {"I 5p": 61, "O 2p": 35, "S 3p": 1, "the rest": 3}, "shares_within_0.3_eV_of_the_conduction_band_bottom_percent": {"I 5p": 57, "O 2p": 26, "S 3p": 2, "the rest": 15}, "shares_of_the_highest_filled_state_percent": {"I 5p": 59, "O 2p": 37, "the rest": 3}, "shares_of_the_lowest_empty_state_percent": {"I 5p": 57, "O 2p": 25, "S 3p": 2, "the rest": 16}}, "structure": {"cell": {"a": 5.309, "b": 6.693, "c": 8.983, "alpha": 96.04, "beta": 94.38, "gamma": 109.51}, "sites": [["S", "1a", 0, 0, 0], ["S", "1a", 0.162, 0.5359, 0.6264], ["S", "1a", 0.5729, 0.0429, 0.402], ["S", "1a", 0.815, 0.558, 0.046], ["I", "1a", 0.2999, 0.0287, 0.7165], ["I", "1a", 0.4944, 0.5532, 0.3293], ["O", "1a", 0.0551, 0.0684, 0.1579], ["O", "1a", 0.0734, 0.5507, 0.0235], ["O", "1a", 0.1487, 0.5391, 0.4578], ["O", "1a", 0.2467, 0.9646, 0.9402], ["O", "1a", 0.2985, 0.3954, 0.6731], ["O", "1a", 0.3236, 0.0275, 0.4791], ["O", "1a", 0.3864, 0.7648, 0.696], ["O", "1a", 0.4686, 0.8293, 0.2814], ["O", "1a", 0.5711, 0.3879, -0.0082], ["O", "1a", 0.6168, 0.2099, 0.3071], ["O", "1a", 0.7731, 0.7573, 0.9732], ["O", "1a", 0.7922, 0.0402, 0.5029], ["O", "1a", 0.8282, 0.6293, 0.2189], ["O", "1a", 0.8826, 0.1057, 0.9005], ["O", "1a", 0.9072, 0.5212, 0.674]], "relaxed_in": "r²SCAN+rVV10", "starting_structure": "a calculated one from the Materials Project"}, "ground_state": {"method": "r²SCAN+rVV10", "program": "our DFT code", "energy_above_hull_meV_per_atom": 0, "magnetic_order": "none"}, "run_times": {"this_property": ["Our DFT code, r²SCAN+rVV10 single point with density of states (21 atoms, 60 k-points, 693-point k-mesh for the density of states): 1.8 min on 16 vCPUs (AMD EPYC)."]}}